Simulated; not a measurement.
{"formula": "WPd2Au", "space_group": "R-3m", "property": "plasma frequency and Fermi velocity", "method": {"name": "r²SCAN", "program": "The DFT code and BoltzTraP2 26.3.1", "known_error": "In our tests on 28 metals, its plasma frequencies missed the measured ones by 13% in the median and were mostly too high, most of all in the magnets Fe and FeSn, at 1.7 and 2.6 times the measured."}, "notes": ["BoltzTraP2 interpolated the bands from 1064 irreducible k-points. The sums over the Fermi surface are at 300 K, without spin–orbit coupling. The plasma frequency is Drude's, unscreened. All electrons are taken to have one mean free path λ, which isn't calculated. Correlations that make electrons heavier are left out."], "structure": {"cell": {"a": 2.805, "c": 27.687}, "sites": [["W", "3a", 0, 0, 0], ["Pd", "6c", 0, 0, 0.2539], ["Au", "3b", 0, 0, 0.5]], "relaxed_in": "r²SCAN", "starting_structure": "a calculated one from the Alexandria database"}, "values": {"plasma_frequency_eV": 6.51, "rms_fermi_velocity_1e5_m_per_s": 5.15, "resistivity_times_mean_free_path_1e-16_ohm_m2": 7.41, "lowest_plasma_frequency_eV": 4.56, "highest_plasma_frequency_eV": 7.29, "resistivity_times_mean_free_path_along_best_axis_1e-16_ohm_m2": 6.04, "resistivity_times_mean_free_path_along_worst_axis_1e-16_ohm_m2": 13.6}, "ground_state": {"method": "r²SCAN", "program": "dft", "energy_above_hull_meV_per_atom": 88, "magnetic_order": "none"}, "notes_on_the_results": {"notes": ["The plasma frequency is 7.29 eV in the ab plane and 4.56 along c, with a root mean square of 6.51. On their own k-mesh, these sums have 0.96 states per eV and atom at the Fermi level.", "The resistivity times λ is 6.04 × 10⁻¹⁶ Ω m² in the ab plane and 13.6 along c, with a harmonic mean of 7.41."]}, "run_times": {"this_property": ["r²SCAN single point with band energies, 4 runs (4 atoms, 784 k-points): from 6 s (bands at 140 k-points) to 30 s (bands at 320 k-points) on 4 vCPUs, summing to 53 s.", "r²SCAN single point with band energies (4 atoms, 784 k-points, bands at 1,064 k-points): 4 s on 16 vCPUs (AMD EPYC).", "BoltzTraP2, band interpolation and Boltzmann transport, 3 runs (4 atoms): from 10 s (6 bands, 140 irreducible k-points) to 14 s (7 bands, 1,064 irreducible k-points) on 4 vCPUs (AMD EPYC), summing to 35 s.", "Together these used 6.9 vCPU-minutes."]}}